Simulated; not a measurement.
{"formula": "CaHg2", "space_group": "P6/mmm", "property": "phonon spectrum", "method": {"name": "harmonic phonons by finite displacements in r²SCAN", "program": "The DFT code for the forces and phonopy 4.13 for the interpolation, with our own scripts for the force constants and sums", "known_error": "In our tests on crystals that r²SCAN makes metals without moments, the entropy at 298 K was typically 2% from the measured one and at worst 13% too low (13 crystals), the highest optical frequency at Γ, without any longitudinal shift, typically 4% and at worst 14% (14), and the zone's boundary wasn't tested."}, "notes": ["The force constants are from frozen waves at 6 distinct wavevectors, on a superlattice that is at least 9 Å across. The softest waves were calculated again with more k-points.", "The electrons are smeared by 0.15 eV, which weakens any anomaly that comes from the Fermi surface.", "On a superlattice under 10 Å across the displacements may be off by 5% or more, since it has few of the long waves on which they rest.", "The sums over the modes are given whether or not the crystal survives to each temperature, and leave out anharmonicity, thermal expansion and the electrons' part.", "The k-points can move a metal's low modes far: in our tests a denser mesh raised one by half in one metal, and made a large imaginary one real in another.", "An instability that the Fermi surface causes between the calculated wavevectors could be missed, as could a weak one to a uniform strain.", "The Debye temperature is that of a Debye spectrum with the same mean frequency, and can lie far from the usual one, which rests on the sound waves.", "The dispersion's lines are in the reciprocal axes of the conventional cell, and run from Γ up to the wave that doubles the primitive cell. A point with * is interpolated, which is least sure for the lowest branches, and can make a real mode imaginary. On a superlattice under 10 Å across, a low mode with * can be off by half or more, as one was in our test of HfVGe.", "The values leave out spin–orbit coupling."], "values": {"has_imaginary_modes": false, "highest_frequency_cm-1": 203, "optical_frequencies_at_gamma_cm-1": [44, 116, 116, 121, 126, 126], "frequencies_at_zone_boundary_cm-1": {"L": [14, 38, 41, 74, 97, 118, 119, 122, 201], "M": [33, 35, 38, 71, 90, 103, 114, 129, 149], "A": [36, 37, 37, 46, 116, 116, 123, 123, 194]}, "dispersion_cm-1": {"(ζ, 0, 0)": {"ζ = 0": [0, 0, 0, 44, 115, 115, 121, 126, 126], "ζ = 1/8*": [10, 13, 29, 44, 109, 110, 120, 131, 132], "ζ = 1/4*": [20, 24, 42, 54, 100, 101, 117, 133, 141], "ζ = 3/8*": [29, 31, 40, 68, 93, 99, 115, 132, 147], "ζ = 1/2": [33, 35, 38, 71, 90, 103, 114, 129, 149]}, "(ζ, ζ, 0)": {"ζ = 0": [0, 0, 0, 44, 115, 115, 121, 126, 126], "ζ = 1/6*": [22, 26, 41, 60, 94, 102, 116, 137, 139], "ζ = 1/4*": [31, 34, 39, 71, 82, 111, 114, 137, 141], "ζ = 1/3*": [34, 37, 37, 74, 74, 113, 120, 137, 137], "ζ = 1/2": [33, 35, 38, 71, 90, 103, 114, 129, 149]}, "(0, 0, ζ)": {"ζ = 0": [0, 0, 0, 44, 115, 115, 121, 126, 126], "ζ = 1/8*": [14, 14, 25, 43, 116, 116, 126, 126, 131], "ζ = 1/4": [26, 26, 39, 41, 116, 116, 125, 125, 158], "ζ = 3/8*": [34, 34, 38, 45, 116, 116, 124, 124, 183], "ζ = 1/2": [36, 37, 37, 46, 116, 116, 123, 123, 194]}}, "density_of_states": {"bin_width_cm-1": 20, "percent_of_modes": [1, 30, 6, 7, 7, 17, 21, 4, 2, 3, 0]}, "mean_frequency_cm-1": 88, "mean_frequency_by_element_cm-1": {"Ca": 133, "Hg": 66}, "debye_temperature_of_the_mean_frequency_K": 169, "widest_gap_cm-1": 0, "zero_point_energy_meV_per_atom": 16.4, "vibrational_free_energy_meV_per_atom": {"50 K": 14, "100 K": 4, "200 K": -32, "298 K": -79, "600 K": -269, "1000 K": -580}, "vibrational_entropy_J_per_K_mol_atoms": {"50 K": 12.6, "100 K": 25.5, "200 K": 41.3, "298 K": 51.0, "600 K": 68.3, "1000 K": 81.0}, "isochoric_heat_capacity_J_per_K_mol_atoms": {"50 K": 15.2, "100 K": 21.3, "200 K": 23.9, "298 K": 24.5, "600 K": 24.8, "1000 K": 24.9}, "isochoric_specific_heat_at_298_K_J_per_g_K": 0.166, "mean_on_site_force_constant_N_per_m": {"Ca": 44, "Hg": 67}, "rms_displacement_along_one_axis_at_298_K_Å": {"Ca": 0.134, "Hg": 0.145}, "rms_displacement_along_one_axis_at_0_K_Å": {"Ca": 0.059, "Hg": 0.042}, "rms_displacement_by_axis_at_298_K_Å": {"Ca": {"c": 0.108, "perpendicular to c": 0.145}, "Hg": {"c": 0.178, "perpendicular to c": 0.125}}}, "structure": {"cell": {"a": 4.94, "c": 3.576}, "sites": [["Ca", "1a", 0, 0, 0], ["Hg", "2d", "1/3", "2/3", 0.5]], "relaxed_in": "r²SCAN", "starting_structure": "a calculated one from the Materials Project"}, "ground_state": {"method": "r²SCAN", "program": "dft", "energy_above_hull_meV_per_atom": 0, "magnetic_order": "none"}, "notes_on_the_results": {"notes": ["The zone's boundary is listed only where a wave doubles the cell. The softest mode there has 90% of its kinetic energy on Hg, and moves the atoms mostly along c.", "The spectrum has no gap wider than 6 cm⁻¹."]}, "run_times": {"this_property": ["r²SCAN single point, 2 runs (3 atoms): 10 s (2,304 k-points) and 19 s (6,144 k-points) on 4 vCPUs (Intel Xeon).", "r²SCAN single point, 14 runs: from 22 s (3 atoms, 2,304 k-points) to 2.3 min (12 atoms, 576 k-points) on 16 vCPUs, summing to 13 min.", "phonopy, phonon spectrum and thermal properties from given force constants (3 atoms): 2 s on 4 vCPUs (AMD EPYC).", "phonopy, phonon density of states from given force constants (3 atoms): 2 s on 4 vCPUs (AMD EPYC).", "phonopy, phonon dispersion from given force constants (3 atoms): 2 s on 4 vCPUs (AMD EPYC).", "Together these used 3.6 vCPU-hours."]}}